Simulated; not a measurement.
{"material": "amorphous Al₉₂Ti₈ oxide", "family": "amorphous high-κ oxides", "design": {"base": "Al", "second": "Ti", "second_percent": 8, "third": null, "third_percent": 0, "fourth": null, "fourth_percent": 0, "nitrogen": 0}, "nominal_atomic_percent": {"Al": 36.22, "O": 60.63, "Ti": 3.15}, "method": "One cell of this glass, which learned potentials quenched from the melt and DFT then relaxed. One cell's values scatter about the glass's. Springs kept the hot anions from pairing. So fast a quench leaves more disorder than a real glass has, and the composition may really crystallise or unmix. VASP then calculated the cells in r²SCAN+rVV10 at one k-point, without spin. A cell counts as relaxed if no force is over 0.15 eV/Å. A learned potential proposes how the ions follow a strain or a field, and directions in which it slides are pinned. That can leave one cell's modulus a fifth too high. The moduli are Voigt's averages, an upper bound. Neighbours are counted within 1.32 times the cation's usual distance to its three nearest anions, and their means are over the cations. The mean bond length averages each kind of bond's median. The formation energy is from the elements' crystals and molecules, whose runs had their own cutoff and k-meshes, with no correction. The electrons' responses are plain r²SCAN's. The spectrum is of independent electrons on a finer mesh, with the empty bands raised by HSE06's shift. Tauc's line is fitted where α is 30,000 to 100,000 per cm, and no gap is given where it ends well below the cells' lowest transitions. The index is at 633 nm, from ε∞ in a finite field, with that spectrum's dispersion.", "check_against_measurements": {"summary": "Against measurements on dense films and bulk glasses of oxides and oxynitrides, this method's mean error, and its root-mean-square error in a change, were: density 1% low and 5% (45 cases); Young's modulus 18% low and 21% (29 cases); index 1% high and 3% (34 cases); dielectric constant κ 3% low and 37% (76 cases); Tauc gap 13% low and 23% (31 cases, and 1 with no value). Over amorphous materials of all sorts, they were 1% high and 2% for 50 bond lengths, and 1% high and 13% for 53 coordination numbers. No formation energy or thermal conductivity was compared.", "properties": {"density": {"bar": "met", "least_change_taken_as_resolved": "12%"}, "Young's modulus": {"bar": "missed, with an error in a change of 21% (23% among films), against a bar of 11% and 64% for predicting no change", "least_change_taken_as_resolved": "26%"}, "refractive index": {"bar": "missed, with an error in a change of 4.1% among films, against a bar of 3.5% and 19% for predicting no change", "least_change_taken_as_resolved": "7%"}, "dielectric constant κ": {"bar": "missed, with an error in a change of 37% (45% among films), against a bar of 15% and 90% for predicting no change", "least_change_taken_as_resolved": "57%"}, "Tauc gap": {"bar": "missed, with an error in a change of 23%, against a bar of 9% and 39% for predicting no change", "least_change_taken_as_resolved": "26%"}, "mean bond length": {"bar": "missed, with an error in a change of 2.7% among films, against a bar of 2% and 22% for predicting no change", "least_change_taken_as_resolved": "4%"}, "mean coordination number": {"bar": "missed, with an error in a change of 13% (15% among films), against a bar of 10% and 69% for predicting no change", "least_change_taken_as_resolved": "17%"}}}, "atoms_in_the_cell": {"Al": 36, "O": 60, "Ti": 3}, "density_g_per_cm3": 2.993, "youngs_modulus_gpa": 141.897, "mean_coordination": 4.59, "mean_bond_length_angstrom": 1.818, "formation_energy_ev_per_atom": -3.206, "static_dielectric_constant": 7.484, "refractive_index": 1.683, "tauc_gap_ev": 4.492, "bulk_modulus_gpa": 108.544, "shear_modulus_gpa": 55.337, "electronic_dielectric_constant": 2.778, "hse06_gap_between_levels_at_gamma_ev": 4.628, "failures": [], "structure_from_the_learned_potential": {"cubic_cell_side_angstrom": 10.477, "positions_angstrom": {"Al": [[0.482, 3.526, 0.598], [2.761, 7.374, 1.151], [5.534, 0.84, 6.954], [1.631, 5.41, 3.324], [0.525, 3.096, 7.755], [9.797, 3.345, 4.7], [3.192, 2.4, 3.249], [10.4, 6.565, 0.682], [10.301, 0.715, 2.514], [4.505, 9.426, 9.69], [3.697, 6.413, 9.034], [6.673, 7.131, 8.868], [3.583, 2.021, 0.328], [10.257, 1.21, 9.685], [5.894, 2.463, 2.332], [8.363, 7.811, 2.937], [0.43, 6.374, 8.062], [1.548, 10.319, 4.496], [2.542, 4.972, 6.483], [10.399, 8.334, 5.674], [9.373, 6.088, 4.87], [7.142, 4.853, 4.217], [8.46, 3.031, 1.95], [9.281, 9.205, 8.376], [2.636, 0.536, 8.325], [5.584, 9.737, 3.863], [3.326, 4.402, 1.159], [5.123, 6.183, 6.279], [2.982, 7.674, 4.487], [3.058, 10.005, 2.152], [8.573, 4.785, 9.637], [4.921, 3.343, 5.365], [7.113, 10.216, 9.112], [1.545, 8.657, 9.291], [2.381, 1.901, 6.167], [5.515, 8.68, 6.656]], "O": [[3.257, 3.485, 5.849], [2.557, 6.948, 2.833], [3.917, 0.809, 9.663], [5.626, 4.96, 5.148], [9.054, 7.239, 1.478], [1.35, 0.326, 6.346], [0.107, 8.15, 8.446], [5.918, 10.02, 5.582], [10.283, 0.293, 4.319], [6.04, 2.484, 6.329], [10.003, 5.861, 9.531], [2.454, 1.391, 4.412], [7.128, 5.713, 9.644], [3.855, 9.261, 3.605], [9.087, 4.069, 0.736], [6.862, 8.863, 2.949], [0.106, 4.975, 4.108], [1.398, 10.132, 2.654], [3.601, 8.931, 0.849], [7.089, 3.716, 2.904], [2.092, 6.88, 8.633], [7.717, 8.535, 8.731], [0.082, 1.682, 0.974], [8.634, 1.998, 5.509], [8.882, 0.029, 9.553], [4.014, 5.51, 7.48], [8.916, 10.18, 2.019], [8.361, 3.928, 8.084], [1.607, 8.623, 5.099], [4.741, 3.222, 1.081], [3.341, 1.243, 1.89], [9.641, 7.825, 4.197], [1.23, 7.812, 0.421], [1.098, 4.781, 7.454], [9.687, 2.52, 3.11], [5.871, 0.664, 2.832], [10.11, 6.733, 6.414], [6.186, 9.925, 0.107], [4.824, 2.724, 3.759], [3.535, 5.947, 0.347], [7.754, 6.403, 3.882], [4.414, 7.681, 5.629], [0.564, 2.749, 5.87], [5.532, 9.749, 8.065], [0.043, 3.05, 9.439], [2.038, 2.209, 7.935], [3.796, 0.909, 6.848], [8.494, 4.491, 5.302], [9.412, 9.546, 6.613], [6.354, 7.133, 7.065], [3.059, 9.245, 8.596], [1.092, 0.036, 9.314], [2.736, 4.067, 2.835], [0.92, 5.21, 1.457], [2.327, 3.266, 0.265], [4.991, 7.582, 9.329], [2.473, 5.968, 5.034], [7.322, 1.828, 1.298], [9.653, 1.647, 7.767], [6.978, 1.174, 8.081]], "Ti": [[7.894, 2.532, 7.139], [7.2, 10.4, 1.651], [10.023, 0.806, 6.094]]}}, "structure_relaxed_by_dft": {"cubic_cell_side_angstrom": 10.48, "positions_angstrom": {"Al": [[0.489, 3.533, 0.595], [2.766, 7.376, 1.151], [5.538, 0.837, 6.943], [1.636, 5.415, 3.329], [0.527, 3.097, 7.76], [9.806, 3.35, 4.702], [3.189, 2.403, 3.244], [10.409, 6.569, 0.684], [10.321, 0.723, 2.517], [4.501, 9.432, 9.69], [3.7, 6.414, 9.029], [6.674, 7.147, 8.873], [3.59, 2.024, 0.322], [10.261, 1.215, 9.7], [5.897, 2.453, 2.331], [8.358, 7.797, 2.945], [0.43, 6.373, 8.069], [1.551, 10.322, 4.497], [2.54, 4.978, 6.486], [10.401, 8.333, 5.691], [9.372, 6.088, 4.878], [7.145, 4.838, 4.226], [8.466, 3.02, 1.949], [9.29, 9.225, 8.399], [2.632, 0.531, 8.318], [5.592, 9.738, 3.862], [3.333, 4.408, 1.157], [5.13, 6.184, 6.277], [2.982, 7.677, 4.49], [3.063, 10.013, 2.15], [8.573, 4.792, 9.653], [4.915, 3.343, 5.361], [7.104, 10.228, 9.118], [1.541, 8.654, 9.289], [2.382, 1.903, 6.168], [5.513, 8.685, 6.657]], "O": [[3.254, 3.487, 5.856], [2.561, 6.957, 2.835], [3.91, 0.808, 9.659], [5.631, 4.956, 5.152], [9.069, 7.25, 1.486], [1.353, 0.33, 6.347], [0.093, 8.143, 8.464], [5.928, 10.025, 5.582], [10.29, 0.3, 4.324], [6.043, 2.481, 6.32], [10.014, 5.851, 9.543], [2.444, 1.4, 4.409], [7.135, 5.731, 9.654], [3.857, 9.273, 3.605], [9.09, 4.063, 0.736], [6.871, 8.863, 2.952], [0.109, 4.979, 4.115], [1.402, 10.146, 2.653], [3.597, 8.937, 0.845], [7.099, 3.696, 2.916], [2.094, 6.879, 8.622], [7.718, 8.552, 8.738], [0.097, 1.687, 0.981], [8.637, 1.995, 5.507], [8.87, 0.048, 9.569], [4.019, 5.51, 7.48], [8.928, 10.206, 2.024], [8.358, 3.922, 8.106], [1.598, 8.624, 5.095], [4.746, 3.224, 1.08], [3.355, 1.245, 1.888], [9.621, 7.834, 4.22], [1.235, 7.805, 0.417], [1.095, 4.779, 7.455], [9.696, 2.522, 3.114], [5.893, 0.66, 2.834], [10.113, 6.727, 6.424], [6.169, 9.937, 0.107], [4.821, 2.715, 3.758], [3.533, 5.951, 0.338], [7.76, 6.383, 3.878], [4.42, 7.685, 5.622], [0.558, 2.745, 5.874], [5.529, 9.762, 8.065], [0.048, 3.042, 9.444], [2.034, 2.203, 7.934], [3.799, 0.912, 6.842], [8.5, 4.483, 5.312], [9.428, 9.553, 6.631], [6.354, 7.141, 7.071], [3.052, 9.246, 8.591], [1.074, 0.027, 9.301], [2.742, 4.072, 2.834], [0.916, 5.21, 1.461], [2.329, 3.268, 0.271], [4.99, 7.592, 9.328], [2.473, 5.972, 5.036], [7.323, 1.826, 1.289], [9.657, 1.655, 7.764], [6.988, 1.168, 8.065]], "Ti": [[7.894, 2.535, 7.14], [7.216, 10.399, 1.65], [10.021, 0.808, 6.094]]}}, "run_times": ["melt and quench on the learned potential PET-MAD-S 1.6 (with VASP's single points, to correct its pressure), 6 runs (99 to 102 atoms): 6,086 to 7,013 s each on 4 vCPUs (AMD EPYC, Intel Xeon).", "r²SCAN+rVV10 relaxation in VASP, 6 runs (99 to 102 atoms): 290 to 685 s each on 16 vCPUs (AMD EPYC).", "r²SCAN response to a field in VASP, 4 runs (99 atoms): 800 to 1,155 s each on 16 vCPUs (AMD EPYC).", "r²SCAN+rVV10 force constants in VASP, 4 runs (99 atoms): 338 to 1,841 s each on 16 vCPUs (AMD EPYC, Intel Xeon).", "r²SCAN+rVV10 elastic constants in VASP, 6 runs (99 to 102 atoms): 629 to 994 s each on 16 vCPUs (AMD EPYC, Intel Xeon).", "HSE06 levels in VASP, 4 runs (99 atoms): 88 to 131 s each on 16 vCPUs (AMD EPYC, Intel Xeon).", "r²SCAN optical spectrum in VASP, 4 runs (99 atoms): 317 to 488 s each on 16 vCPUs (AMD EPYC, Intel Xeon)."]}